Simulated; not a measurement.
{"what": "Modifying a surface, as before an etch: O replaced by 2 F, on bare bixbyite In₂O₃(111)", "coverage": "3 exchanges in the cell, which is 1.7 per nm², or 3 for each (1×1) cell of the unreconstructed face", "series": "The coverage changes, through 1, 3, 6, 9, 12 and 18 in the cell.", "method": "Plane-wave PAW DFT in our DFT code, with a smooth cutoff centred on 570 eV, a Γ-centred 2×2 mesh, a dipole correction, and Gaussian smearing of 0.02 eV, extrapolated to zero. Slabs and gases were relaxed in r²SCAN+rVV10. RPBE, rev-vdW-DF2 and HSE06 are single points on the r²SCAN+rVV10 structures and lattice, and of those only rev-vdW-DF2 has dispersion. The cell keeps the untreated lattice, so a modified layer can be strained. Energies have no zero-point, thermal or spin–orbit terms, and none is a barrier. Each slab's energy had a search for lower electronic states, spin-polarised ones included (a lighter one in HSE06). Each gas is the lowest of a few shapes, in each functional's own lowest spin, which needn't be the measured ground state.", "starting_surface": "In₄₈O₇₂, over 177.7 Å². The slab was cut from the bulk crystal, with 3 trilayers, of which the lowest is held. Its back is bare and relaxed.", "search": "Basin hopping with short anneals, on the learned potentials PET-MAD-XS and PET-MAD-S (1.6), which have no spin, tried 6,619 structures, with the added atoms on the surface, in its bonds and beneath it. The lowest structures from other starting surfaces, at a neighbouring coverage (after a further search) and with other added elements were also tried here, first on a learned potential. The surface's own atoms could move, but none was added or lost beyond the exchange, which fixes only the net composition. A structure didn't count if a molecule had come off, if two like added atoms had bonded, if one lay among the held atoms, or if it stood over 6 Å above the starting top. DFT calculated 16 of them and relaxed 15, with PET-MAD-S choosing the optimiser's steps. The lowest in this cell needn't be the real surface's form, nor one that it can reach.", "known_errors": "This surface's values haven't been checked against measurements. On elemental metals, r²SCAN+rVV10 overbound 14 measured adatoms by a mean 12% of their bonds (0.41 eV), and RPBE erred by 5%. Against nine measured enthalpies of reactions among main-group gases, the bare electronic energies were off by a mean 2% (0.16 eV) in r²SCAN+rVV10, 8% in RPBE, 5% in rev-vdW-DF2 and 2% in HSE06. Against four of tungsten's fluorides, which also lack spin–orbit coupling, r²SCAN+rVV10 overbound by a mean 7% (0.9 eV). Removal energies haven't been checked against measurements, and aren't etch rates. They can jump by several eV between coverages, with how well the hole heals. Of about 1,600 whose remaining atoms another calculation also reached, a fifth were over 10% lower with the rest in its lowest known form. RPBE's removal energies can be far below the others'. In one test each on Si, TiN and HfO₂, relaxing the slabs in RPBE at its own volume raised them by 1, 5 and 19% (up to 0.65 eV), which closed under a fifth of that difference. A second search, twice as hard and from another seed, ended over 0.05 eV a cell above or below the first in 3 of 78 plain overlayers, and in 33 of 76 rebuilt layers. Those 33 differed by a median 3% of the mean reaction energy (0.04 eV), and four by over 10%. On the same structures and one k-point, VASP differed from our DFT code by a mean 0.7% in both 173 reaction energies (0.01 eV) and 100 removal energies (0.03 eV).", "lowest_structure_in_r²SCAN+rVV10": "The added atoms lie on the surface, and break none of its back bonds.", "reaction_energies_eV (negative is downhill)": [{"reaction": "O(surface) + 2 HF(g) → 2 F(surface) + H₂O(g)", "mean_from_the_starting_surface": {"r²SCAN+rVV10": -2.26, "RPBE": -1.7, "rev-vdW-DF2": -1.92, "HSE06": -1.97}, "methods_on_its_sign": "they agree", "mean_from_1_to_3_in_the_cell": {"r²SCAN+rVV10": -2.22, "RPBE": -1.67, "rev-vdW-DF2": -1.89, "HSE06": -1.93}}, {"reaction": "O(surface) + F₂(g) → 2 F(surface) + 1/2 O₂(g)", "mean_from_the_starting_surface": {"r²SCAN+rVV10": -5.4, "RPBE": -4.73, "rev-vdW-DF2": -4.92, "HSE06": -5.17}, "methods_on_its_sign": "they agree"}], "taking_off_an_atom": {"about": "The energy to take one atom of the surface into the gas, alone or with ligands from within 5 Å. PET-MAD-S ranked up to 12 unlike atoms that have enough within that reach, mostly with only their own and the nearest others, and DFT relaxed what the easiest of those left behind. That had no further search, so each value is an upper bound on its reaction's energy in this cell. A lone atom was taken from a modified site. Bonds and moves are net changes, since a like atom can drop into the hole. Only these products were tried.", "from_this_surface": [{"leaves_as": "InF₃(g)", "its_unpaired_electrons_in_r²SCAN+rVV10": 0, "energy_eV": {"r²SCAN+rVV10": 7.54, "RPBE": 4.88, "rev-vdW-DF2": 6.41, "HSE06": 6.2}, "methods_on_the_sign": "they agree", "bonds_cut": {"In–O": 3, "In–F": 6}, "its_ligands": "It had 3 of its 3 ligands already.", "atoms_tried": 4, "largest_move_of_the_rest_Å": 0.19}]}, "the_modified_layer": {"about": "All in r²SCAN+rVV10, as means over each group. For the surface's own atoms, two numbers are the values before and after the modification. Bonds are judged by distance. A back bond joins two of the starting surface's atoms, other than H and terminal groups, and counts as broken once it's 25% longer or another atom has gone into it. ICOHP (more negative for a stronger covalent bond, and not a bond energy) and the bond order ICOBI come from our DFT code's own, still provisional projection, and compare only between bonds of the same elements. Bader's charges are left out where their basins are in doubt. Löwdin's depend on the projection, and show only trends.", "added_atoms": [{"atoms": "3 F, bonded to 2 In", "height_over_those_Å": 1.26, "Bader_charge_e": -0.78, "Löwdin_charge_e": -0.53, "F–In": {"length_Å": 2.237, "range_Å": [2.19, 2.28], "ICOHP_eV": -2.94, "ICOBI": 0.31}}, {"atoms": "3 F, bonded to 3 In", "height_over_those_Å": 1.1, "Bader_charge_e": -0.78, "Löwdin_charge_e": -0.5, "F–In": {"length_Å": 2.326, "range_Å": [2.2, 2.48], "ICOHP_eV": -2.3, "ICOBI": 0.24}}], "lowest_and_highest_added_atom_over_the_starting_top_Å": [0.06, 0.35], "mean_distance_to_the_nearest_like_added_atom_Å": {"F": 3.42}, "the_surface's_atoms": [{"atoms": "6 In, bonded to 1 F of the added atoms", "rise_Å": 0.01, "Bader_charge_e": [1.92, 1.97], "change_of_Löwdin_charge_e": 0.04, "back_bonds_an_atom": {"before": 5.5, "kept": 5.0, "lost_in_the_exchange": 0.5}, "kept_back_bonds": {"to": "O", "length_Å": [2.196, 2.19], "ICOHP_eV": [-3.48, -3.52], "ICOBI": [0.432, 0.433]}}, {"atoms": "3 In, bonded to 2 F of the added atoms", "rise_Å": 0.12, "Bader_charge_e": [1.89, 2.01], "change_of_Löwdin_charge_e": 0.1, "back_bonds_an_atom": {"before": 5.0, "kept": 4.0, "lost_in_the_exchange": 1.0}, "kept_back_bonds": {"to": "O", "length_Å": [2.153, 2.164], "ICOHP_eV": [-3.72, -3.71], "ICOBI": [0.46, 0.447]}}, {"atoms": "1 In, bonded to 3 F of the added atoms", "rise_Å": -0.3, "Bader_charge_e": [1.94, 2.04], "change_of_Löwdin_charge_e": 0.09, "back_bonds_an_atom": {"before": 6.0, "kept": 3.0, "lost_in_the_exchange": 3.0}, "kept_back_bonds": {"to": "O", "length_Å": [2.265, 2.115], "ICOHP_eV": [-2.72, -4.14], "ICOBI": [0.313, 0.491]}}], "broken_back_bonds_in_the_cell": 0}, "levels_eV": {"about": "The edges are the highest filled and lowest empty levels on the mesh, from the vacuum over the top face. The whole slab's are often states of its untreated back. They are a thin slab's, which may be surface states, and aren't the bulk's ionisation energy or electron affinity.", "edges": {"r²SCAN+rVV10": {"before": {"whole_slab": [-6.5, -5.09]}, "after": {"whole_slab": [-6.92, -5.52]}}, "HSE06": {"before": {"whole_slab": [-7.18, -4.8]}, "after": {"whole_slab": [-7.65, -5.25]}}}, "rise_of_the_vacuum_level_over_the_held_atoms'_potential": {"r²SCAN+rVV10": 0.42, "RPBE": 0.44, "rev-vdW-DF2": 0.43, "HSE06": 0.46}}, "other_structures": {"others_that_r²SCAN+rVV10_relaxed_to_within_0.01_to_0.2_eV_a_cell": 3, "some_with_other_sites_or_bonds (which needn't be the next lowest)": [{"r²SCAN+rVV10_energy_above_this_one_eV_a_cell": 0.15, "added_atoms": "3 F bonded to 2 In; 2 F bonded to 3 In; 1 F bonded to 3 In, with at least one of those over 0.6 Å above it. Broken bonds of the surface's own: 0."}]}, "structure": {"about": "Relaxed in r²SCAN+rVV10, in Cartesian Å, and without its 58 deepest atoms.", "cell": [[14.324, 0.0, 0.0], [-7.162, 12.405, 0.0], [0.0, 0.0, 27.0]], "added": ["F 1.95 11.94 10.30", "F 2.20 4.74 10.29", "F -4.15 8.13 10.29", "F 0.07 1.88 10.01", "F 5.49 11.52 10.01", "F -5.57 11.40 10.01"], "others": ["O 6.93 8.28 9.64", "O 10.87 2.26 9.64", "O 3.68 1.86 9.64", "O 7.05 2.12 9.46", "O 5.47 5.24 9.46", "O 8.96 5.04 9.46", "O -1.78 11.63 9.41", "O 3.80 8.12 9.41", "O -2.03 5.05 9.41", "In 1.90 2.93 9.11", "In 10.83 0.18 9.11", "In 8.74 9.29 9.10", "In 7.28 6.28 9.04", "In 8.95 2.95 9.04", "In 5.24 3.17 9.04", "In 10.65 6.34 8.96", "In 7.32 0.01 8.96", "In 3.51 6.05 8.96", "In 7.16 12.40 8.86", "In -3.66 12.36 8.76", "In 5.37 9.39 8.76", "In -1.72 3.06 8.76", "In -0.36 6.03 8.64", "In 2.11 9.08 8.64", "In -1.77 9.69 8.64", "O 1.49 6.96 8.50", "O 0.38 10.22 8.50", "O -1.88 7.63 8.50", "O 0.24 3.91 8.19", "O 3.65 10.66 8.19", "O -3.90 10.24 8.19", "O 3.32 4.09 8.09", "O 9.04 7.48 8.09", "O 9.12 0.83 8.09", "O 12.66 0.96 7.98", "O 7.16 10.48 7.98", "O 1.66 0.96 7.98", "O 5.58 3.06 6.94", "O 7.02 6.04 6.94", "O 8.88 3.30 6.94", "O 10.86 5.91 6.73", "O 3.78 6.45 6.73", "O 6.85 0.05 6.73", "O -3.27 12.39 6.58", "O 5.20 9.03 6.57", "O -1.94 3.38 6.57", "O -0.31 6.22 6.49", "O 1.93 9.02 6.49", "O -1.62 9.56 6.49", "In -2.05 7.43 6.13", "In 0.30 10.46 6.13", "In 1.74 6.91 6.13", "In 3.82 4.28 6.10", "In 8.96 6.95 6.10", "In 8.70 1.16 6.10", "In 0.01 4.12 5.99", "In 3.58 10.36 5.99", "In -3.60 10.33 5.99", "In 7.16 4.13 5.96"]}, "run_times": ["r²SCAN+rVV10 relaxation of the starting surface in our DFT code, with other functionals' single points (120 atoms): 1,735 s on 16 vCPUs (Intel Xeon).", "r²SCAN+rVV10 relaxations of a gas in our DFT code, with other functionals' single points, 5 runs (2 to 4 atoms): 143 to 1,851 s each on 8 vCPUs (AMD EPYC, Intel Xeon).", "relaxations with the treatment undone, on the learned potential PET-MAD-S (1.6): 149 s on 16 vCPUs (Intel Xeon Platinum 8488C).", "HSE06 single points in our DFT code, from r²SCAN+rVV10's states, 2 runs (120 to 123 atoms): 53 to 71 s each on one H200.", "basin hopping on the learned potentials PET-MAD-XS and PET-MAD-S (1.6), 3 runs (123 atoms): 1,599 to 2,303 s each on 16 vCPUs (AMD EPYC, Intel Xeon).", "r²SCAN+rVV10 relaxations of a coverage's candidates in our DFT code, with other functionals' single points (123 atoms): 2,173 s on 16 vCPUs (AMD EPYC).", "relaxations with a learned potential, and not DFT, 2 runs (123 atoms): 2 s each on one shared H100.", "r²SCAN+rVV10 relaxations of the surfaces that products leave behind, in our DFT code, with other functionals' single points (119 atoms): 901 s on 16 vCPUs (Intel Xeon)."]}